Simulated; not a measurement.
{"formula": "ScTaRuRh", "space_group": "F-43m", "property": "Bader charges", "method": {"name": "r²SCAN, with Bader's analysis of the density", "program": "our DFT code", "known_error": "In our tests on over 100 crystals, our DFT code's and VASP's mean charges of an element differed by 0.01 e in the median, and by about 0.3 e at most, in perchlorates, where our DFT code's match a calculation with all the electrons."}, "notes": ["A Bader charge is not an oxidation state: in a salt it's usually smaller, and in an alloy it also counts how the atoms share the space.", "Our own script averages the atoms' charges, and gives any maximum of the density on a bond between two like atoms of a non-metal or metalloid to those atoms.", "Electrons between the atoms, as in an electride, count as an atom's unless the density has a maximum there.", "The values leave out spin–orbit coupling."], "structure": {"cell": {"a": 6.35}, "sites": [["Sc", "4a", 0, 0, 0], ["Ta", "4b", 0.5, 0.5, 0.5], ["Ru", "4c", 0.25, 0.25, 0.25], ["Rh", "4d", 0.75, 0.75, 0.75]], "relaxed_in": "r²SCAN", "starting_structure": "a calculated one from the Alexandria database"}, "values": {"mean_charges_e": {"Sc": 1.56, "Ta": 1.14, "Ru": -1.35, "Rh": -1.35}, "mean_basin_volumes_Å3": {"Sc": 9.4, "Ta": 14.7, "Ru": 20.2, "Rh": 19.7}}, "ground_state": {"method": "r²SCAN", "program": "our DFT code", "energy_above_hull_meV_per_atom": 103, "magnetic_order": "none"}, "run_times": {"this_property": ["Our DFT code, r²SCAN single point with Bader charges (4 atoms, 15×15×15 k-mesh): 10 s on 4 vCPUs (AMD EPYC)."]}}